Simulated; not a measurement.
{"formula": "NaLi2US4", "space_group": "I-4m2", "property": "electric field gradients and quadrupole couplings", "method": {"name": "r²SCAN", "program": "dft", "known_error": "In our tests on 74 crystals, none a known magnet or with a U, 83 quadrupole couplings lay typically 10% from the measured ones, but small ones can be far off, and in four salts with nearly degenerate d orbitals Fe's Mössbauer splittings were mostly 1.6 to 3 times too large."}, "notes": ["The gradients are for atoms at rest. Vzz is the tensor's principal value of largest size. A coupling is the size of eQVzz/h, for the isotope's tabulated quadrupole moment Q (Stone, IAEA, INDC(NDS)-0833, 2021). A site's number counts its element's sites in the structure's order.", "Spin–orbit coupling is left out, which can move the gradients at and beside U. In our tests it moved some heavy elements' by next to nothing, and Bi's in Bi₂Se₃ by over half.", "The gradients are those of the magnetic state, whose order, uneven filling of the orbitals or slight distortion can give a site a gradient or an asymmetry that the structure's symmetry forbids. Where it makes a site's atoms differ, the largest is given. An NQR line leaves out the hyperfine field of that order, which would split it.", "The remaining notes are on the crystal's structure and ground state.", "A partly filled 5f shell has several states in r²SCAN, and a calculation can end in one that is up to 0.1 eV per atom above the lowest, with another gap and another ranking of the magnetic orders.", "The ground state's moments on uranium are the spins alone, without the orbital moments that spin–orbit coupling brings. The real moments on uranium, and their order, may be quite different, or they may vanish.", "r²SCAN puts the filled 5f levels of uranium too high and the empty ones too low, so the real gap may be much wider than r²SCAN's.", "With spin–orbit coupling a gap in r²SCAN is usually too narrow, so it needn't be nearer the real one than the gap without.", "r²SCAN can choose the wrong magnetic order, or give one to a crystal that really has none."], "structure": {"cell": {"a": 5.416, "c": 10.893}, "sites": [["Na", "2a", 0, 0, 0], ["Li", "2b", 0, 0, 0.5], ["Li", "2c", 0, 0.5, 0.25], ["U", "2d", 0, 0.5, 0.75], ["S", "4e", 0, 0, 0.2583], ["S", "4f", 0, 0.5, 0.5204]], "relaxed_in": "r²SCAN", "starting_structure": "a calculated one from the Alexandria database"}, "values": {"sites": {"Na": {"Vzz_1e21_V_per_m2": 0.42, "asymmetry": 0.0, "Vzz_axis": "along c (towards a neighbouring S)", "isotope": "23Na", "quadrupole_coupling_size_MHz": 1.05, "highest_NQR_line_MHz": 0.526}, "Li1": {"Vzz_1e21_V_per_m2": -0.015, "asymmetry": 0.0, "isotope": "7Li", "quadrupole_coupling_size_MHz": 0.014, "highest_NQR_line_MHz": 0.007}, "Li2": {"Vzz_1e21_V_per_m2": 0.055, "asymmetry": 0.0, "isotope": "7Li", "quadrupole_coupling_size_MHz": 0.053, "highest_NQR_line_MHz": 0.027}, "U": {"Vzz_1e21_V_per_m2": null}, "S1": {"Vzz_1e21_V_per_m2": -3.31, "asymmetry": 0.14, "isotope": "33S", "quadrupole_coupling_size_MHz": 5.56, "highest_NQR_line_MHz": 2.79}, "S2": {"Vzz_1e21_V_per_m2": -1.07, "asymmetry": 0.14, "isotope": "33S", "quadrupole_coupling_size_MHz": 1.8, "highest_NQR_line_MHz": 0.904}}}, "ground_state": {"method": "r²SCAN", "program": "dft", "energy_above_hull_meV_per_atom": 42, "magnetic_order": "antiferromagnetic"}, "notes_on_the_results": {"notes": ["In 10²¹ V/m², Vzz comes out as −32.3 (asymmetry 0.00) at U. That isn't given as a value, since the f shell may be partly filled, and this calculation can't be relied on for which of its orbitals are filled."]}, "run_times": {"this_property": ["r²SCAN single point with electric field gradients (16 atoms, 128 k-points, spin-polarised): 9 s on 16 vCPUs (AMD EPYC)."]}}